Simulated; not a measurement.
{"formula": "Fr2Pb2O3", "space_group": "I2_13", "property": "effective masses", "method": {"name": "r²SCAN+rVV10 without spin–orbit coupling or phonons, as the bare bands' conductivity masses, averaged over each edge's carriers at 300 K", "program": "The DFT code and BoltzTraP2 26.3.1", "known_error": "Without spin–orbit coupling, masses in compounds of Tl, Pb, Bi, Po or At can be far off, and in our tests on two lead chalcogenides were about four times the measured ones or more."}, "notes": ["The distance to the next band is the least at one k-point, among the states within 0.1 eV of the edge.", "Spin–orbit coupling on its heavy atoms can change the masses markedly.", "The remaining notes are on the crystal's structure and ground state.", "Nearly all the compounds of Fr from which the hull is built are copies of like elements' compounds, so a missing competing phase is likelier than usual.", "The gap in r²SCAN+rVV10 is typically 20 to 30% too narrow, by our tests.", "With spin–orbit coupling a gap in r²SCAN+rVV10 is usually too narrow, so it needn't be nearer the real one than the gap without."], "values": {"electron_mass_mₑ": 0.63, "electron_density_of_states_mass_mₑ": 1.2, "effective_density_of_conduction_states_at_300_K_per_cm3": 3.3e+19, "conduction_bottom_at": "H", "distance_to_the_next_conduction_band_eV": 0.0, "hole_mass_mₑ": 0.47, "hole_density_of_states_mass_mₑ": 0.44, "effective_density_of_valence_states_at_300_K_per_cm3": 7.3e+18, "valence_top_at": "H", "distance_to_the_next_valence_band_eV": 0.88}, "structure": {"cell": {"a": 9.141}, "sites": [["Fr", "8a", 0.0027, 0.0027, 0.0027], ["Pb", "8a", 0.2369, 0.2369, 0.2369], ["O", "12b", 0.2515, 0, 0.25]], "relaxed_in": "r²SCAN+rVV10", "starting_structure": "a guess, made by putting other elements into another crystal's structure, with its cell estimated from like compounds, by learned potentials and a fit to DFT's volumes"}, "ground_state": {"method": "r²SCAN+rVV10", "program": "dft", "energy_above_hull_meV_per_atom": 0, "magnetic_order": "none"}, "run_times": {"this_property": ["r²SCAN+rVV10 single point with band energies, 2 runs (14 atoms, 3×3×3 k-mesh): 31 s (bands at 1 k-point) and 45 s (bands at 18 k-points) on 4 vCPUs (Intel Xeon).", "r²SCAN+rVV10 single point with band energies, 5 runs (14 atoms, 3×3×3 k-mesh): from 18 s (bands at 36 k-points) to 2.9 min (bands at 320 k-points) on 16 vCPUs (Intel Xeon), summing to 6.8 min.", "BoltzTraP2, band interpolation and Boltzmann transport (14 atoms, 4 bands, 214 irreducible k-points): 6 s on 4 vCPUs (Intel Xeon).", "Together these used 1.9 vCPU-hours."]}}